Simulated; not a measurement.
{"formula": "Ni3Se2", "space_group": "R32", "property": "pair of antisites", "of": {"defect": "Ni and Se on each other's sites", "charge": 0}, "method": {"name": "r²SCAN supercell, relaxed in a fixed cell", "program": "dft", "known_error": "It wasn't checked against measurement; in our tests larger cells changed it by up to 0.52 eV, and may change it by more where the two atoms aren't neighbours or leave their sites."}, "notes": ["Two nearby atoms of unlike elements, from among Ni and Se, were exchanged in a supercell of 50 atoms that repeats every 9.4 Å, and all atoms were relaxed in the fixed cell."], "values": {"energy_to_exchange_two_nearby_atoms_eV": 5.42}, "structure": {"cell": {"a": 5.978, "c": 7.202}, "sites": [["Ni", "9d", 0.2473, 0, 0], ["Se", "6c", 0, 0, 0.2575]], "relaxed_in": "r²SCAN", "starting_structure": "a measured one from the Crystallography Open Database"}, "ground_state": {"method": "r²SCAN", "program": "dft", "energy_above_hull_meV_per_atom": 0, "magnetic_order": "none"}, "notes_on_the_results": {"notes": ["The cheapest pair that stays exchanged is Ni–Se (3.79 Å), whose exchange takes 5.42 eV.", "The mean distance to the atoms that were nearest to each site goes from 2.46 to 2.58 Å with Se on Ni's site (4 Ni and 4 Se, which end at 2.37 to 2.75 Å) and from 2.36 to 2.41 Å with Ni on Se's site (6 Ni).", "The exchanged atoms' moments: Ni +1.1 μB, against +0.0 on its own site. Each is counted in a sphere whose size follows the atom's shortest bond, so part of a change can come from that. It has a moment of 2.52 μB.", "A learned potential (PET-OMat) gave DFT its first guesses, and found no other low minimum by pushing the atoms around this pair, leaving aside any in which it goes back. Also relaxed: Ni–Se (3.73 Å), 0.04 eV higher. Ni–Se (2.36 Å) and Ni–Se (2.37 Å) don't count, since on relaxing one of the two atoms goes back to its own site. But the exchange of Ni–Se (2.36 Å) then leaves another defect, with an atom of Ni 2.1 Å from the nearest Ni site. That takes only about 1.3 eV, on the relaxation's k-points and with no further check, so the crystal may disorder more easily than its swap suggests. The relaxation kept any symmetry that the pair has, which may be all that stops its atoms from going back."]}, "run_times": {"this_property": ["The learned potential PET-OMat, relaxations of a supercell with an antisite pair, 2 runs (50 atoms, 2 defect positions): 20 to 46 s each on 16 vCPUs (AMD EPYC).", "r²SCAN relaxation in a fixed cell, 7 runs (50 atoms, 3×3×3 k-mesh): from 95 s (5 steps) to 12 min (spin-polarised, 5 steps) on 16 vCPUs, summing to 33 min.", "r²SCAN single point, 11 runs: from 42 s (5 atoms, 2,100 k-points) to 28 min (50 atoms, 210 k-points, spin-polarised) on 16 vCPUs, summing to 84 min.", "r²SCAN single point (5 atoms, 270 k-points): 21 s on 4 vCPUs (Intel Xeon).", "Together these used 31 vCPU-hours.", "Its runs, timed or not, include those on the perfect crystal."]}}